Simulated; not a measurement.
{"formula": "Rb3SnS3", "space_group": "C2/m", "property": "effective masses", "method": {"name": "r²SCAN+rVV10 without spin–orbit coupling or phonons, as the bare bands' conductivity masses, averaged over each edge's carriers at 300 K", "program": "The DFT code and BoltzTraP2 26.3.1", "known_error": "In our tests against HSE06 with spin–orbit coupling, r²SCAN's mean masses were 8% off for the electrons of 12 semiconductors and 13% off for the holes of nine, which were mostly too light."}, "notes": ["A carrier's mass is the harmonic mean over directions.", "The distance to the next band is the least at one k-point, among the states within 0.1 eV of the edge.", "Coordinates of k are in the reciprocal axes of the conventional cell.", "The remaining notes are on the crystal's structure and ground state.", "The gap in r²SCAN+rVV10 is typically 20 to 30% too narrow, by our tests."], "values": {"electron_mass_mₑ": 0.98, "electron_masses_by_direction_mₑ": {"at 8° from c": 0.79, "along b": 0.87, "at 8° from the normal to the bc plane": 1.5}, "electron_density_of_states_mass_mₑ": 1.5, "effective_density_of_conduction_states_at_300_K_per_cm3": 4.5e+19, "conduction_bottom_at": "near k = (0.28, 0, 0.33)", "distance_to_the_next_conduction_band_eV": 0.6, "hole_mass_mₑ": 1.6, "hole_masses_by_direction_mₑ": {"at 5° from the normal to the ab plane": 0.87, "along b": 1.5, "at 5° from a": 12}, "hole_density_of_states_mass_mₑ": 3.2, "effective_density_of_valence_states_at_300_K_per_cm3": 1.4e+20, "valence_top_at": "zone-boundary point k = (0, 1, 0)", "distance_to_the_next_valence_band_eV": 0.54}, "structure": {"cell": {"a": 9.146, "b": 12.93, "c": 8.651, "beta": 115.56}, "sites": [["Rb", "4e", 0.25, 0.25, 0], ["Rb", "4h", 0, 0.1658, 0.5], ["Rb", "4i", 0.2847, 0, 0.3159], ["Sn", "4i", 0.374, 0, 0.8347], ["S", "4i", 0.1184, 0, 0.8523], ["S", "8j", 0.099, 0.3477, 0.3093]], "relaxed_in": "r²SCAN+rVV10", "starting_structure": "a calculated one, made by putting other elements into a structure from the Materials Project or the Crystallography Open Database and relaxing it with the learned potential PET-OMat"}, "ground_state": {"method": "r²SCAN+rVV10", "program": "dft", "energy_above_hull_meV_per_atom": 8, "magnetic_order": "none"}, "notes_on_the_results": {"notes": ["The remaining notes are on the crystal's structure and ground state.", "The crystal lies 8 meV per atom above another structure of this formula, one built by analogy with a form of K₃SnTe₃, in space group P2_1/c."]}, "run_times": {"this_property": ["r²SCAN+rVV10 single point with band energies, 5 runs (14 atoms, 3×3×3 k-mesh): from 12 s (bands at 44 k-points) to 26 s (bands at 320 k-points) on 16 vCPUs, summing to 91 s.", "r²SCAN+rVV10 single point with band energies (14 atoms, 3×3×3 k-mesh, bands at 2 k-points): 18 s on 4 vCPUs (Intel Xeon).", "BoltzTraP2, band interpolation and Boltzmann transport (14 atoms, 2 bands, 535 irreducible k-points): 3 s on 4 vCPUs (Intel Xeon).", "Together these used 26 vCPU-minutes."]}}